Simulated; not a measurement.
{"formula": "LiPuO2(AsO4)", "space_group": "P-1", "property": "effective masses", "method": {"name": "r²SCAN without spin–orbit coupling or phonons, as the bare bands' conductivity masses, averaged over each edge's carriers at 300 K", "program": "The DFT code and BoltzTraP2 26.3.1"}, "notes": ["A carrier's mass is the harmonic mean over directions.", "The distance to the next band is the least at one k-point, among the states within 0.1 eV of the edge.", "A density-of-states mass is that of one band with both spins which would hold as many carriers.", "The moments are held in their order, which a real crystal may have lost at 300 K. Another order, even of nearly the same energy, can halve or double a heavy mass.", "Values are capped at 50 mₑ. A heavier mass is only rough, and the interpolation's noise can make it far too light.", "In reality an actinide's 5f bands are much changed by spin–orbit coupling and by correlation, which are left out, so the figures for any edge that is made of them are only a rough guide.", "Coordinates of k are in the reciprocal axes of the conventional cell.", "The remaining notes are on the crystal's structure and ground state.", "A partly filled 5f shell has several states in r²SCAN, and a calculation can end in one that is up to 0.1 eV per atom above the lowest, with another gap and another ranking of the magnetic orders.", "r²SCAN puts the filled 5f levels of plutonium too high and the empty ones too low, so the real gap may be much wider than r²SCAN's, as it was by 1.5 to 2 eV in our tests of three dioxides.", "With spin–orbit coupling a gap in r²SCAN is usually too narrow, so it needn't be nearer the real one than the gap without.", "r²SCAN can choose the wrong magnetic order, or give one to a crystal that really has none."], "caution": "Some of these results are doubtful; see the notes after them.", "structure": {"cell": {"a": 5.012, "b": 5.243, "c": 10.169, "alpha": 90.16, "beta": 97.1, "gamma": 105.61}, "sites": [["Li", "2i", 0.0525, 0.4504, 0.767], ["Pu", "1a", 0, 0, 0], ["Pu", "1h", 0.5, 0.5, 0.5], ["As", "2i", 0.4266, 0.0287, 0.7443], ["O", "2i", 0.178, 0.4785, 0.4031], ["O", "2i", 0.1995, 0.835, 0.8381], ["O", "2i", 0.251, 0.3018, 0.992], ["O", "2i", 0.2578, 0.8374, 0.1652], ["O", "2i", 0.2965, 0.2741, 0.6796], ["O", "2i", 0.4588, 0.8388, 0.6185]], "relaxed_in": "r²SCAN", "starting_structure": "a guess, made by putting other elements into another crystal's structure, and relaxing or resizing it with learned potentials"}, "values": {"electron_mass_mₑ": 19, "electron_masses_by_direction_mₑ": {"at 3° from b": 7.3, "at 10° from [10−1]": 48, "at 27° from the normal to the bc plane": "over 50"}, "electron_density_of_states_mass_mₑ": 9.8, "effective_density_of_conduction_states_at_300_K_per_cm3": 7.7e+20, "conduction_bottom_at": "zone-boundary point k = (0.5, −0.5, 0)", "distance_to_the_next_conduction_band_of_its_spin_eV": 0.05, "distance_to_the_conduction_bottom_of_the_other_spin_eV": 0.33, "hole_mass_mₑ": 7.7, "hole_masses_by_direction_mₑ": {"at 4° from [111]": 2.8, "at 22° from [1−10]": 41, "at 32° from [110]": "over 50"}, "hole_density_of_states_mass_mₑ": 8.2, "effective_density_of_valence_states_at_300_K_per_cm3": 5.9e+20, "valence_top_at": "Γ", "distance_to_the_next_valence_band_of_its_spin_eV": 0.04, "distance_to_the_valence_top_of_the_other_spin_eV": 0.49}, "ground_state": {"method": "r²SCAN", "program": "dft", "energy_above_hull_meV_per_atom": 0, "magnetic_order": "ferromagnetic", "kind_of_order_is_decided_in_this_method": false}, "notes_on_the_results": {"notes": ["Electrons, whose edge lies at the zone-boundary point k = (0.5, −0.5, 0): 7.27 mₑ at 3° from b, 48.3 at 10° from [10−1] and 460 at 27° from the normal to the bc plane, with a harmonic mean of 18.7. Their density-of-states mass, that of one band with both spins which would hold as many carriers as all their valleys do, is 9.83 mₑ. At the edge's own wavevector, the next band of its spin lies 0.20 eV higher. Among the states within 0.1 eV of the edge, that vertical distance falls to about 0.05 eV. The other spin's edge lies about 0.33 eV higher.", "Holes, whose edge lies at Γ: 2.84 mₑ at 4° from [111], 40.8 at 22° from [1−10] and 68 at 32° from [110], with a harmonic mean of 7.66. Their density-of-states mass, that of one band with both spins which would hold as many carriers as all their valleys do, is 8.22 mₑ. At the edge's own wavevector, the next band of its spin lies 0.25 eV lower. Among the states within 0.1 eV of the edge, that vertical distance falls to about 0.04 eV. The other spin's edge lies about 0.49 eV lower.", "HSE06 puts the valence top at zone-boundary point k = (0.5, −0.5, 0), so the holes' masses may differ from these.", "The gap of these bands, 1.52 eV, is well under HSE06's, 3.41, so their edges may be other states than the real ones, or have other shapes.", "The remaining notes are on the crystal's structure and ground state.", "The ground state's moments on plutonium are the spins alone, without the orbital moments that spin–orbit coupling brings. The real moments on plutonium, and their order, may be quite different, or they may vanish.", "The magnetic order is undecided, since the lowest states are too close to rank with confidence.", "The gap depends on the order: in r²SCAN and on the same k-points, another state, with opposed spins and no net moment, has a gap that is 0.08 eV wider."], "on_the_method": {"known_error": "We have no test on magnets or on bands as narrow as its electrons' and holes', whose masses depend strongly on the functional, and whose real carriers often hop as small polarons."}}, "run_times": {"this_property": ["r²SCAN single point with band energies, 5 runs (18 atoms, 168 k-points, spin-polarised): from 51 s (bands at 100 k-points) to 5.2 min (bands at 320 k-points) on 16 vCPUs, summing to 13 min.", "BoltzTraP2, band interpolation and Boltzmann transport (18 atoms, 11 bands, 541 irreducible k-points): 9 s on 4 vCPUs (AMD EPYC).", "Together these used 3.6 vCPU-hours."]}}